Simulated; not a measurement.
{"formula": "ZrPd4Zn2Ga", "space_group": "P4/mmm", "property": "Bader charges", "method": {"name": "r²SCAN, with Bader's analysis of the density", "program": "our DFT code", "known_error": "In our tests on over 100 crystals, our DFT code's and VASP's mean charges of an element differed by 0.01 e in the median, and by about 0.3 e at most, in perchlorates, where our DFT code's match a calculation with all the electrons."}, "notes": ["Sites are numbered by element in the order of the structure's list, and are given only where an element's atoms differ by 0.05 e or more.", "A Bader charge is not an oxidation state: in a salt it's usually smaller, and in an alloy it also counts how the atoms share the space.", "Our own script averages the atoms' charges, and gives any maximum of the density on a bond between two like atoms of a non-metal or metalloid to those atoms.", "Electrons between the atoms, as in an electride, count as an atom's unless the density has a maximum there."], "values": {"mean_charges_e": {"Zr": 1.74, "Pd": -0.74, "Zn": 0.32, "Ga": 0.57}, "charges_of_unlike_sites_e": {"Zn1": 0.35, "Zn2": 0.28}, "mean_basin_volumes_Å3": {"Zr": 12.8, "Pd": 18.0, "Zn": 12.3, "Ga": 12.5}}, "structure": {"cell": {"a": 4.487, "c": 6.062}, "sites": [["Zr", "1a", 0, 0, 0], ["Pd", "4i", 0, 0.5, 0.2653], ["Zn", "1b", 0, 0, 0.5], ["Zn", "1c", 0.5, 0.5, 0], ["Ga", "1d", 0.5, 0.5, 0.5]], "relaxed_in": "r²SCAN", "starting_structure": "a calculated one from the Open Quantum Materials Database"}, "ground_state": {"method": "r²SCAN", "program": "our DFT code", "energy_above_hull_meV_per_atom": 86, "magnetic_order": "none"}, "run_times": {"this_property": ["Our DFT code, r²SCAN single point with Bader charges (8 atoms, 720 k-points): 28 s on 4 vCPUs (AMD EPYC)."]}}